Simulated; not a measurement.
{"subject": "Diffusion of one Rh adatom at a B step (with a triangular microfacet), with Cu in every second site of its edge, of Rh(111)", "series": ["Rh adatoms at a B step (with a triangular microfacet) of Rh(111), with a solute in its edge, in which the solute changes"], "substrate": "The cell has Cu₂Rh₉₄ and one adatom, in 10.69 × 12.54 Å at 90°, and is 24.7 Å high. It was cut from the fcc crystal (a = 3.780 Å in PBEsol), with close-packed rows along x, and its lowest 48 atoms are held. The slab is the vicinal (3 3 2) face, whose straight steps have no kinks and lie only five or six rows apart. The added element's arrangement is a chosen model, and wasn't compared with others, such as mixed, clustered or misfitted ones. The clean slab was relaxed in each semilocal method, also from one random shake, which found nothing lower by over 0.02 eV. No other reconstruction was tried, whatever the real face does.", "method": {"PBEsol": "Plane-wave PAW in the DFT code, with a cutoff of 420 eV (the middle of a smooth one), 3 × 3 k-points centred on Γ, Gaussian smearing of 0.15 eV extrapolated to zero, and a dipole correction. Sites and saddles were run without spin, unless a test of each found a lower magnetic state. Each site and saddle is converged to 0.03 eV/Å on DFT's own forces, and each saddle's DFT curvature along its path is negative or nearly zero, unless a doubt says otherwise. Forces had an SCF tolerance of 1e-6 eV an atom, which is looser than the default. Each energy had the default, and the program's search for lower electronic states. In a magnetic slab that search keeps the order of the slab's moments.", "r²SCAN+rVV10": "Converged in the same way at its own lattice constant (+0.2%), with a cutoff of 450 eV. Its points began at PBEsol's, and it had no search of its own for other sites or paths.", "RPBE": "Converged in the same way at its own lattice constant (+1.9%), with a cutoff of 420 eV. Its points began at PBEsol's, and it had no search of its own for other sites or paths.", "search": "The learned potential PET-MAD-S v1.6.0, corrected to this case's 50 PBEsol points, proposed the structures. From 26 unlike places it found 7 sites and traced 10 paths between sites, and 6 exchanges with one surface atom, of which DFT followed the lowest if it came within about 0.6 eV of the hops. Every energy here is DFT's, but which sites a saddle joins, and the stability of each point in other directions, rest on that corrected potential.", "left_out": "The energies have no zero-point or thermal part, and no spin–orbit coupling. The cell is neutral, and the surface has no defects but those named."}, "known_errors": ["Against 5 measured barriers along steps, r²SCAN+rVV10's median error is 35% (0.27 eV), and against 10 measured Ehrlich–Schwoebel barriers it is 0.15 eV (120% of their mean size), with 0.68 eV the worst. PBEsol's are 39% and 136%, and RPBE's 30% and 98%. Always guessing the median measured value would err by 18% and 0.05 eV (44%), so both miss our marks. It was noticed afterwards that one measured descent probably counts from a trap at the step's brink. Counted so, r²SCAN+rVV10's median error falls to 0.10 eV (85%), which still misses. Real steps have kinks, at which descent can be easier. On flat faces, mostly of metals, r²SCAN+rVV10's barriers have a median error of 26% against 87 measurements, which misses our mark of 20%.", "Against 26 measured adsorption energies of metal atoms, nearly all on metals, r²SCAN+rVV10's median error is 26% (0.53 eV; always guessing the measured median gives 15%), and it binds too strongly in 21. That misses our mark of 10%.", "A harder search from other starts, begun on another potential, was made for 7 random cases of this sort (1 slower one had not ended, and may do worse). It changed none of 27 barriers by over 0.03 eV, and 1 more had a value in only one of the searches. Rearranged structures are only met by chance, and it met one over 0.1 eV below the usual search's lowest in none of those cases.", "In 4 random cases at steps, one more layer with a finer k-mesh and more vacuum changed barriers by a mean of 0.02 eV (4% of their mean size) and at most 0.05 eV, and adsorption energies by a mean of 0.01 eV (1% or less of their mean size) and at most 0.01 eV. It changed one case's Ehrlich–Schwoebel barriers by more, from +0.09 to -0.06 eV by a hop, and from -0.07 to -0.16 by exchange. Wider terraces weren't tried. "], "meanings": "An adsorption energy is from the clean slab and the free atom, and is negative where the atom binds. The terrace's hop runs along the step, between the first and second rows behind the edge's own. A barrier for descending counts from the lowest site at the brink, or from the terrace's if the brink has none. An Ehrlich–Schwoebel barrier is the descent's saddle less that of the terrace's hop. In an exchange the adatom takes the place of an atom of the edge, and pushes it out to the step's foot. Exchange on the terrace and along the foot isn't covered, though on some (100) faces it is the terrace's easier move.", "doubts": ["Some of these results are doubtful; see the notes after them."], "energies_eV": {"barrier for hopping on the terrace": {"RPBE": 0.191}, "barrier for hopping along the step's foot": {"PBEsol": 0.628, "r²SCAN+rVV10": 0.532, "RPBE": 0.558}, "barrier for descending by a hop": {"PBEsol": 1.026, "r²SCAN+rVV10": 0.942, "RPBE": 0.902}, "Ehrlich–Schwoebel barrier, by a hop": {"PBEsol": 0.762, "r²SCAN+rVV10": 0.777, "RPBE": 0.667}, "energy at the step's foot, from the terrace": {"PBEsol": -0.947, "r²SCAN+rVV10": -0.856, "RPBE": -0.718}, "adsorption energy at the step's foot": {"PBEsol": -5.883, "r²SCAN+rVV10": -5.06, "RPBE": -4.349}, "adsorption energy in the rearranged structure": {"PBEsol": -6.498}}, "not_found": ["The barrier for descending by exchange isn't given in PBEsol, r²SCAN+rVV10 and RPBE. Its saddle lies 0.14, 0.08 and 0.16 eV above the lowest site, but it begins at another site, and in PBEsol the lowest way to there that was traced takes about 0.26 eV."], "agreement_between_methods": ["The barrier for hopping along the step's foot spans 0.096 eV among these 3 methods, or 17% of their mean size.", "The adsorption energy at the step's foot spans 1.534 eV among these 3 methods, or 30% of their mean size.", "They agree on the sign of each energy that more than one of them gives."], "rates_per_second": {"about": "At 25, 100, 250 and 400 °C, for crossing one copy of that saddle from the site that its barrier counts from, by transition-state theory with no tunnelling or recrossing. Every method takes PBEsol's prefactors, which treat the adatom alone, on a held slab, as a quantum harmonic oscillator. The prefactors haven't been checked against measurements, and an error of 0.1 eV in a barrier changes a rate 49-fold at 25 °C and 5.6-fold at 400 °C.", "hopping on the terrace": {"prefactor": "2.2e12, 2.2e12, 2.2e12, 2.2e12 (from vibrations of 2.6, 2.9 and 5.9 THz at the site, and 3.4 and 5.9 THz across the saddle)", "PBEsol": "5.2e8, 2.8e9, 1.9e10, 5.5e10", "r²SCAN+rVV10": "3.2e8, 1.9e9, 1.4e10, 4.4e10", "RPBE": "1.3e9, 5.9e9, 3.2e10, 8.3e10", "fastest_over_slowest": "4.1, 3.1, 2.2, 1.9"}, "hopping along the step's foot": {"prefactor": "1.8e12, 1.8e12, 1.8e12, 1.8e12 (from vibrations of 2.3, 3.6 and 5.5 THz at the site, and 4.7 and 5.4 THz across the saddle)", "PBEsol": "4.3e1, 5.8e3, 1.6e6, 3.5e7", "r²SCAN+rVV10": "1.8e3, 1.1e5, 1.3e7, 1.8e8", "RPBE": "6.5e2, 5.1e4, 7.4e6, 1.2e8", "fastest_over_slowest": "42, 20, 8.4, 5.2"}, "descending by a hop": {"prefactor": "1.9e12, 1.9e12, 1.9e12, 1.9e12 (from vibrations of 2.4, 3.2 and 6.1 THz at the site, and 4.2 and 5.9 THz across the saddle)", "PBEsol": "8.5e-6, 2.6e-2, 2.4e2, 3.9e4", "r²SCAN+rVV10": "2.2e-4, 3.5e-1, 1.6e3, 1.7e5", "RPBE": "1.1e-3, 1.2e0, 3.8e3, 3.3e5", "fastest_over_slowest": "1.2e2, 47, 16, 8.5"}}, "sites_and_saddles_in_PBEsol": {"terrace site": {"nearest_neighbours_A": "1 Rh at 2.43, 1 Rh at 2.45, 1 Rh at 2.46", "distance_beyond_the_edge's_row_A": -3.78, "height_over_the_edge's_row_A": 1.93, "most_displaced_atom_of_the_slab": "Rh, by 0.10 Å", "adatom's_Bader_charge_e": 0.01, "adatom's_Hirshfeld_moment_muB": 0.0, "change_in_the_work_function_eV": -0.32, "atoms_around_the_adatom_A": "Rh 0.00 0.00 0.00; Rh -1.39 -0.45 -1.94; Rh 1.42 -0.44 -1.94; Rh 0.03 1.91 -1.55; Rh 0.02 -2.69 -2.34; Rh -2.66 1.84 -1.57; Rh 2.70 1.85 -1.57; Rh 0.02 0.71 -3.95"}, "saddle on the terrace": {"nearest_neighbours_A": "2 Rh at 2.39", "distance_beyond_the_edge's_row_A": -3.32, "height_over_the_edge's_row_A": 1.96, "most_displaced_atom_of_the_slab": "Rh, by 0.12 Å", "adatom's_Bader_charge_e": 0.0, "adatom's_Hirshfeld_moment_muB": 0.0, "change_in_the_work_function_eV": -0.3, "adatom's_rough_share_of_the_motion_along_the_path": 0.95, "atoms_around_the_adatom_A": "Rh 0.00 0.00 0.00; Rh 0.69 -0.92 -2.09; Rh -0.75 1.50 -1.71; Rh 1.92 1.36 -1.64; Rh -2.01 -0.83 -2.02; Rh 0.63 3.63 -1.35; Rh 3.33 -0.85 -2.07; Rh -3.40 1.40 -1.70; Rh -0.71 -3.14 -2.47; Rh -0.72 0.26 -4.07"}, "site at the brink": {"energy_over_the_terrace_site_eV": -0.049, "nearest_neighbours_A": "2 Rh at 2.43, 1 Rh at 2.48", "distance_beyond_the_edge's_row_A": -1.57, "height_over_the_edge's_row_A": 1.93, "most_displaced_atom_of_the_slab": "Rh, by 0.08 Å", "adatom's_Bader_charge_e": -0.01, "adatom's_Hirshfeld_moment_muB": 0.0, "change_in_the_work_function_eV": -0.29, "atoms_around_the_adatom_A": "Rh 0.00 0.00 0.00; Rh 1.41 -0.35 -1.95; Rh -1.41 -0.35 -1.95; Rh 0.00 1.88 -1.61; Rh 0.00 -2.59 -2.32; Cu 2.68 1.90 -1.62; Cu -2.68 1.90 -1.62; Rh 0.00 0.85 -3.95"}, "saddle of the descent by a hop": {"energy_over_the_terrace_site_eV": 0.977, "nearest_neighbours_A": "1 Rh at 2.25, 1 Cu at 2.33", "distance_beyond_the_edge's_row_A": 0.88, "height_over_the_edge's_row_A": 1.38, "most_displaced_atom_of_the_slab": "Rh, by 0.26 Å", "adatom's_Bader_charge_e": -0.03, "adatom's_Hirshfeld_moment_muB": 0.0, "change_in_the_work_function_eV": -0.23, "adatom's_rough_share_of_the_motion_along_the_path": 0.94, "atoms_around_the_adatom_A": "Rh 0.00 0.00 0.00; Rh 1.53 -0.63 -1.53; Cu -1.63 -0.62 -1.54; Rh -0.07 -2.77 -1.81; Rh -0.07 0.62 -3.29; Rh 2.63 -2.87 -1.85; Rh 2.63 0.66 -3.37; Cu 4.02 -0.62 -1.52"}, "saddle of the descent by exchange, whose barrier isn't given": {"energy_over_the_terrace_site_eV": 0.095, "nearest_neighbours_A": "1 Cu at 2.36, 2 Rh at 2.43", "distance_beyond_the_edge's_row_A": -0.94, "height_over_the_edge's_row_A": 1.53, "most_displaced_atom_of_the_slab": "Cu, by 0.78 Å", "adatom's_Bader_charge_e": -0.08, "adatom's_Hirshfeld_moment_muB": 0.0, "change_in_the_work_function_eV": -0.18, "adatom's_rough_share_of_the_motion_along_the_path": 0.3, "atoms_around_the_adatom_A": "Rh 0.00 0.00 0.00; Cu 0.00 1.97 -1.30; Rh -1.40 -1.06 -1.67; Rh 1.40 -1.06 -1.67; Rh -2.55 1.20 -1.31; Rh 2.55 1.20 -1.31; Rh 0.00 0.15 -3.62; Rh 0.00 -3.29 -2.07"}, "site at the step's foot": {"energy_over_the_terrace_site_eV": -0.947, "nearest_neighbours_A": "1 Rh at 2.51, 1 Rh at 2.52, 1 Rh at 2.53, 1 Rh at 2.63, 1 Cu at 2.66", "distance_beyond_the_edge's_row_A": 2.29, "height_over_the_edge's_row_A": -0.05, "most_displaced_atom_of_the_slab": "Rh, by 0.08 Å", "adatom's_Bader_charge_e": -0.04, "adatom's_Hirshfeld_moment_muB": 0.0, "change_in_the_work_function_eV": -0.07, "atoms_around_the_adatom_A": "Rh 0.00 0.00 0.00; Rh -0.11 -1.04 -2.28; Rh 1.25 1.25 -1.80; Rh 1.20 -2.20 -0.34; Rh -1.44 1.23 -1.82; Cu -1.44 -2.21 -0.33; Rh 2.59 -1.01 -2.22; Rh -2.79 -1.01 -2.22; Rh -0.09 3.53 -1.45"}, "saddle along the step's foot": {"energy_over_the_terrace_site_eV": -0.319, "nearest_neighbours_A": "1 Cu at 2.36, 1 Rh at 2.39, 2 Rh at 2.64", "distance_beyond_the_edge's_row_A": 2.11, "height_over_the_edge's_row_A": -0.07, "most_displaced_atom_of_the_slab": "Cu, by 0.29 Å", "adatom's_Bader_charge_e": -0.04, "adatom's_Hirshfeld_moment_muB": 0.0, "change_in_the_work_function_eV": -0.09, "adatom's_rough_share_of_the_motion_along_the_path": 0.92, "atoms_around_the_adatom_A": "Rh 0.00 0.00 0.00; Cu 0.00 -2.35 -0.19; Rh 0.00 1.49 -1.87; Rh -1.32 -0.84 -2.13; Rh 1.32 -0.84 -2.13; Rh -2.62 -2.09 -0.27; Rh 2.62 -2.09 -0.27; Rh -2.67 1.44 -1.79; Rh 2.68 1.44 -1.79; Rh 0.00 -3.17 -2.62; Rh -1.35 3.70 -1.41; Rh 1.35 3.70 -1.41"}, "rearranged structure": {"energy_over_the_terrace_site_eV": -1.562, "nearest_neighbours_A": "1 Rh at 2.58, 1 Cu at 2.61, 1 Rh at 2.62, 2 Rh at 2.63, 1 Rh at 2.65, 2 Rh at 2.66", "distance_beyond_the_edge's_row_A": 0.03, "height_over_the_edge's_row_A": 0.02, "most_displaced_atom_of_the_slab": "Cu, by 2.63 Å, with its neighbours 1 Rh at 2.46, 1 Rh at 2.57, 1 Rh at 2.58, 2 Rh at 2.61 Å", "adatom's_Bader_charge_e": -0.07, "adatom's_Hirshfeld_moment_muB": 0.0, "change_in_the_work_function_eV": -0.02, "atoms_around_the_adatom_A": "Rh 0.00 0.00 0.00; Rh 0.00 -1.08 -2.34; Cu -1.33 2.23 0.28; Rh 1.35 1.24 -1.87; Rh -1.34 -2.23 -0.35; Rh 1.33 -2.24 -0.36; Rh 2.65 -0.02 -0.01; Rh -1.34 1.20 -1.95; Rh -2.66 0.00 0.00; Rh 2.67 -1.07 -2.33; Rh -2.68 -1.08 -2.33; Rh 0.01 3.50 -1.51"}}, "clean_surface": {"work_function_eV": {"PBEsol": 5.06, "r²SCAN+rVV10": 5.0, "RPBE": 4.75}, "largest_Hirshfeld_moment_of_an_atom_muB": {"PBEsol": 0.0, "r²SCAN+rVV10": 0.74, "RPBE": 0.0}}, "free_atom": {"moment_muB": {"PBEsol": 3.0, "r²SCAN+rVV10": 3.0, "RPBE": 3.0}}, "notes_on_the_results": {"doubts": ["The search met a structure in which the atom has gone beneath the surface, or displaced or reacted with its atoms, and which is 0.61 eV lower in PBEsol. So any barriers are those of a metastable adatom, and the barrier to that structure, which isn't given in PBEsol, may be lower.", "The clean slab is magnetic in r²SCAN+rVV10 (up to 0.74 μB on an atom), but not in PBEsol and RPBE. That magnetism may be an error of the functional, which its values then carry."]}, "run_times": ["r²SCAN+rVV10 relaxation of a bulk metal in the DFT code (1 atoms): 9 s on 8 vCPUs (AMD EPYC).", "r²SCAN+rVV10 relaxation of a clean slab (96 atoms): 7,622 s on 16 vCPUs (Intel Xeon).", "PBEsol relaxation of a bulk metal in the DFT code (1 atoms): 8 s on 8 vCPUs (AMD EPYC).", "PBEsol relaxation of a clean slab, 2 runs (96 atoms): 471 to 653 s each on 16 vCPUs (Intel Xeon).", "search for sites and paths on the learned potential PET-MAD-S v1.6.0 (97 atoms): 698 s on 8 vCPUs (AMD EPYC).", "PBEsol single points that steer the search in the DFT code, 10 runs (97 atoms): 73 to 446 s each on 16 vCPUs (AMD EPYC, Intel Xeon).", "search for sites and paths on the learned potential PET-MAD-S v1.6.0, corrected to the DFT points so far, 9 runs (97 atoms): 319 to 602 s each on 8 vCPUs (AMD EPYC, Intel Xeon).", "PBEsol points that settle a minimum, and its search for lower states, in the DFT code, 5 runs (97 atoms): 476 to 814 s each on 16 vCPUs (AMD EPYC, Intel Xeon).", "PBEsol points that settle a saddle, and its search for lower states, in the DFT code, 6 runs (97 atoms): 569 to 1,421 s each on 16 vCPUs (AMD EPYC, Intel Xeon).", "PBEsol single point of a clean slab, with the search for lower states, in the DFT code (96 atoms): 615 s on 16 vCPUs (Intel Xeon).", "PBEsol states of a free atom in the DFT code (1 atoms): 15 s on 8 vCPUs (AMD EPYC).", "PBEsol single points for the adatom's vibrations in the DFT code, 6 runs (97 atoms): 215 to 783 s each on 16 vCPUs (AMD EPYC, Intel Xeon).", "r²SCAN+rVV10 single point of a clean slab, with the search for lower states, in the DFT code (96 atoms): 823 s on 16 vCPUs (AMD EPYC).", "r²SCAN+rVV10 states of a free atom in the DFT code (1 atoms): 35 s on 8 vCPUs (AMD EPYC).", "r²SCAN+rVV10 points that settle a minimum, and its search for lower states, in the DFT code, 3 runs (97 atoms): 2,078 to 7,011 s each on 32 vCPUs (Intel Xeon).", "r²SCAN+rVV10 points that settle a saddle, and its search for lower states, in the DFT code, 6 runs (97 atoms): 715 to 4,358 s each on 32 vCPUs (AMD EPYC, Intel Xeon).", "RPBE relaxation of a bulk metal in the DFT code (1 atoms): 8 s on 8 vCPUs (AMD EPYC).", "RPBE relaxation of a clean slab, 2 runs (96 atoms): 559 to 933 s each on 16 vCPUs (AMD EPYC, Intel Xeon).", "RPBE single point of a clean slab, with the search for lower states, in the DFT code (96 atoms): 959 s on 16 vCPUs (Intel Xeon).", "RPBE states of a free atom in the DFT code (1 atoms): 13 s on 8 vCPUs (AMD EPYC).", "RPBE points that settle a minimum, and its search for lower states, in the DFT code, 3 runs (97 atoms): 467 to 904 s each on 16 vCPUs (AMD EPYC).", "RPBE points that settle a saddle, and its search for lower states, in the DFT code, 6 runs (97 atoms): 634 to 2,262 s each on 16 vCPUs (AMD EPYC, Intel Xeon).", "PBEsol single points that steer the search in the DFT code, 2 runs (97 atoms): 10 to 13 s each on one H100.", "PBEsol points that settle a saddle, and its search for lower states, in the DFT code (97 atoms): 40 s on one H100."]}